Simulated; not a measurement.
{"formula": "BaCaZr2O6", "space_group": "Imm2", "property": "spin–orbit splittings at the band edges", "method": {"name": "r²SCAN with spin–orbit coupling", "program": "dft", "known_error": "In our tests on 11 semiconductors with no atom heavier than tellurium, r²SCAN's split-off energies were typically 5% under the measured ones (in Carrier and Wei, arXiv:cond-mat/0403409), while its gaps are usually too narrow, and its spin splittings have had only one test against measurement (Sakano et al., arXiv:1205.3005)."}, "notes": ["The bands, and so the gap, were made self-consistent with spin–orbit coupling, with no atom moved.", "Coordinates of k are in the reciprocal axes of the conventional cell.", "The remaining notes are on the crystal's structure and ground state.", "The gap in r²SCAN is typically 20 to 30% too narrow, by our tests."], "caution": "Some of these results are doubtful; see the notes after them.", "values": {"r²SCAN_gap_without_the_coupling_eV": 4.26, "r²SCAN_gap_with_the_coupling_eV": 4.25, "valence_top_at": "zone-boundary point k = (0, 1, 0)", "conduction_bottom_at": "near k = (0, 0.04, 0)", "valence_spin_splitting_meV": 0, "valence_spin_splitting_coefficient_α_eV_Å": "under 0.05", "conduction_spin_splitting_meV": 6, "conduction_spin_splitting_coefficient_α_eV_Å": 0.12}, "structure": {"cell": {"a": 5.873, "b": 8.176, "c": 5.823}, "sites": [["Ba", "2a", 0, 0, 0], ["Ca", "2b", 0, 0.5, 0.0279], ["Zr", "4d", 0, 0.2506, 0.5037], ["O", "2a", 0, 0, 0.4438], ["O", "2b", 0, 0.5, 0.6095], ["O", "8e", 0.2332, 0.2955, 0.2328]], "relaxed_in": "r²SCAN", "starting_structure": "a calculated one from the Materials Project"}, "ground_state": {"method": "r²SCAN", "program": "dft", "energy_above_hull_meV_per_atom": 44, "magnetic_order": "none"}, "notes_on_the_results": {"notes": ["Without the coupling, the conduction edge at Γ has three levels within 126 meV. With it, the second pair of levels there lies 72 meV higher than the first, and the third 151 meV higher. The closest fit to one threefold level has a split-off energy of 74 meV, with the reverse of the coupling's sign in p orbitals. That doesn't count as a value, since unrelated levels can fit an energy so far under their spread by chance.", "Without the coupling, the valence edge isn't a threefold level that lies clear of the other bands, so it gets no split-off energy.", "Spins at the valence edge: the band's two branches lie within 1 meV of each other. Near the zone-boundary point k = (0, 1, 0) they have no splitting that is linear in k, or one with a coefficient under 0.05 eV Å. The fit gives about 0.026, which is too small to be resolved here.", "Spins at the conduction edge: the band's two branches lie 5.5 meV apart. The edge lies 0.032 Å⁻¹ from Γ, where time reversal makes them meet, and 1.6 meV lower than the band there. Near Γ they part by 2αk, with a linear coefficient α of 0.12 eV Å along [1 0 0], 0.09 along [0 1 0], and next to nothing at right angles to both. The spins turn the opposite way to k as k goes round the point, in Dresselhaus's pattern. Their component along any one axis makes up at most 61% of their squared length, with each direction of k weighted by its splitting squared. Rashba's pattern makes up 1% of the spins' squared length, with the same weights.", "The remaining notes are on the crystal's structure and ground state.", "Learned potentials relaxed some other structures of this formula and put them higher, and DFT didn't calculate them, so one may still be lower."]}, "run_times": {"this_property": ["r²SCAN+SOC single point with band energies (10 atoms, 4×4×4 k-mesh, with a search for the band edges over many further k-points): 27 s on 16 vCPUs (AMD EPYC)."]}}